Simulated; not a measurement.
{"formula": "CuSb2", "space_group": "Pnnm", "property": "electric field gradients and quadrupole couplings", "method": {"name": "r²SCAN", "program": "dft", "known_error": "In our tests on 74 crystals, 83 quadrupole couplings of various elements lay typically 10% from the measured ones, and within 25% four times in five, though small ones can be far off."}, "notes": ["The gradients are for atoms at rest. Vzz is the tensor's principal value of largest size. A coupling is the size of eQVzz/h, for the isotope's tabulated quadrupole moment Q (Stone, IAEA, INDC(NDS)-0833, 2021).", "Spin–orbit coupling is left out, which can move the gradients at and beside Sb. In our tests it moved some heavy elements' by next to nothing, and Bi's in Bi₂Se₃ by over half."], "caution": "Some of these results are doubtful; see the notes after them.", "values": {"sites": {"Cu": {"Vzz_1e21_V_per_m2": 0.76, "asymmetry": 0.26, "Vzz_axis": "towards a neighbouring Sb", "isotope": "63Cu", "quadrupole_coupling_size_MHz": 4.03, "highest_NQR_line_MHz": 2.04}, "Sb": {"Vzz_1e21_V_per_m2": 7.39, "asymmetry": 0.59, "isotope": "121Sb", "quadrupole_coupling_size_MHz": 97.0, "highest_NQR_line_MHz": 27.5}}}, "structure": {"cell": {"a": 5.275, "b": 6.493, "c": 4.047}, "sites": [["Cu", "2a", 0, 0, 0], ["Sb", "4g", 0.2189, 0.3631, 0]], "relaxed_in": "r²SCAN", "starting_structure": "a calculated one from the Alexandria database"}, "ground_state": {"method": "r²SCAN", "program": "dft", "energy_above_hull_meV_per_atom": 88, "magnetic_order": "none"}, "notes_on_the_results": {"notes": ["At Cu, a coarser mesh of k-points changes the gradient by 9%.", "By Löwdin's projections, Cu's d orbitals hold 9.67 electrons, and dxy + dx²−y² − (dxz + dyz)/2 − dz² is +0.02, with z along the axis of Vzz. These counts move charge from anions to cations, so they compare only between sites with like neighbours, and to about 0.03 electron. A positive imbalance makes Vzz more positive, but uneven p orbitals, which aren't counted, often outweigh it.", "At Sb, a coarser mesh of k-points may change the gradient by up to a quarter, or by 0.04 × 10²¹ V/m² where it is small."]}, "run_times": {"this_property": ["r²SCAN single point with electric field gradients (6 atoms, 2,772 k-points): 17 s on 16 vCPUs (AMD EPYC).", "r²SCAN single point with electric field gradients (6 atoms, 1,344 k-points): 62 s on 4 vCPUs (Intel Xeon).", "r²SCAN single point (6 atoms, 630 k-points): 29 s on 4 vCPUs (Intel Xeon).", "Together these used 11 vCPU-minutes."]}}